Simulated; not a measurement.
{"series": "RuCl2(CO)3* + AlH3* → RuCl(CO)3* + AlH3Cl*, on the clean faces of conductors", "what_changes": "the face", "about": "These values are gathered from the members' own records, and the series may have further members that aren't given here. A pair of members is compared in the methods that have both. The methods disagree on it if two put it in opposite orders, each by more than any stated margin, and it's otherwise too close to tell if one is within that margin. Signs are counted likewise. A percentage is null where the mean size is within the margin. Agreement between methods doesn't show that they're right.", "quantities": [{"quantity": "the reaction's energy, in eV", "methods_and_checks": ["Plane-wave PAW DFT. rev-vdW-DF2 made the structures and vibrations, from starts that learned potentials proposed, and r²SCAN+rVV10, optB88-vdW and RPBE are single points on those structures. optB88-vdW is close kin to rev-vdW-DF2, so their agreement shows little, and RPBE has no dispersion, so it binds large fragments too weakly. A star marks what is adsorbed. Each fragment is alone in its cell on a clean face, where a film that grows is crowded and rough. Energies are electronic, with no zero-point energy unless they say so. Against 9 binding energies of H, O and small molecules on Ru, Rh and Ir, derived from measurements, the mean absolute error was 0.33 eV (29% of the mean size) in rev-vdW-DF2, 0.49 (43%) in r²SCAN+rVV10, 0.33 (29%) in optB88-vdW and 0.29 (25%) in RPBE. In rev-vdW-DF2, all of them were too strong. RPBE's error is mostly that of NH₃ and two alkanes, which it binds too weakly or not at all. In rev-vdW-DF2, 7 differences between them of over 0.2 eV (0.61 on average) were 25% off, and 100% had the right sign. So rev-vdW-DF2 missed our pass mark (0.2 eV and 25%, with differences under 50% off and 85% right in sign). Trends between faces are barely tested. No measured case had a halogen, a precursor or a large ligand, or was on Mo or a compound. In all 26 whole reactions that were checked against tabulated enthalpies (of metal halides, carbonyls and RuO₄), all four methods put the way from the gaseous precursor to the film too far uphill, by a mean 1.6 to 1.9 eV a molecule (47% to 57% of the mean size). Their spread doesn't show this error, and how it's shared among the steps is unknown."], "members": [{"member": "Ru(0001)", "note": "RuCl(CO)3* has a ligand that touches its Ru only by another atom than the usual C, which is 2.65 Å away.", "rev-vdW-DF2": -1.21, "r²SCAN+rVV10": -1.41, "optB88-vdW": -1.14, "RPBE": -1.29}, {"member": "RuAl(100)", "rev-vdW-DF2": -1.17, "r²SCAN+rVV10": -1.23, "optB88-vdW": -1.02, "RPBE": -0.83}, {"member": "RuAl(110)", "rev-vdW-DF2": -0.42, "r²SCAN+rVV10": -0.59, "optB88-vdW": -0.35, "RPBE": -0.42}]}, {"quantity": "the barrier, as the rise from the reactants to the highest of them, the top and the products, in eV"}]}